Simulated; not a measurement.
{"material": "amorphous SiO₂/largely crystalline HfO₂ with an oxide layer of 50% Li and 50% P", "family": "dipole layers between amorphous silica and largely crystalline hafnia", "design": {"dopant": "Li", "codopant": "P", "share": 50}, "added_cations_1e14_per_cm2": {"Li": 3.63, "P": 3.63}, "method": "Learned potentials made this structure. NEP89 quenched the two films, and PET-MAD relaxed them, and then, with every mass set to 25 u, melted the middle of the stack at 5000 K, held it at 3200 K for 4.5 ps, cooled it to 1400 K in 9 ps and then to 100 K, and relaxed it. r²SCAN at 500 eV (PAW, Γ point, dipole correction) then relaxed it for up to 12 steps, towards 0.12 eV/Å. Atoms tagged 0 stayed where the potentials put them, and those tagged 2 moved as one body. The undoped stacks' and crystalline oxides' values were calculated beforehand in the DFT code, with the same PAW files. A threshold shift is the vacuum step of a blank, which is the same stack with a layer of HfO₂, less this stack's. In trials with P alone, no chain of bonds joined the silica to the hafnia in 3 of 16 cells. The shift of such a cell is that of two separate faces with the oxide between them, and not of a bonded gate stack.", "check_against_measurements": "This method missed its check: for six elements, differences between mean shifts were 0.32 V off, where 0.25 was allowed and predicting no change gives 0.44. That supports a large change's direction, and not its size. The other quantities are unchecked. No measured shift was compared for Li. No measured shift was compared for P.", "limits": "There is no silicon channel, gate metal or fixed charge, and the layer was put at the interface by hand. The potentials have no explicit long-range electrostatics. PET-MAD's energies favour large dipoles more than r²SCAN's do, so it probably exaggerates differences between layers. The slab's free faces can set its gap. The melt's height is fixed by an assumed volume for each oxide, which the added thickness mostly repeats.", "note": "This is one small glass. Its step scatters from glass to glass by 0.6 to 1.2 V, depending on the layer, so only the mean of many is a prediction. A state's shares are as the DFT code divides it among the atoms, and another division would give other shares.", "zero_of_the_shifts": "The blank only adds HfO₂ to HfO₂, which should shift nothing, yet its vacuum step lies 0.26 ± 0.05 V from that of the stack with no layer, for an unknown cause. So the zero of these shifts is unsure by about that much, and those from the blank were mostly more negative than the measured ones.", "threshold_shift_of_all_cells_V": {"mean": -0.717, "standard_error": 0.1, "cells": 127, "mean_from_the_stack_with_no_layer": -0.445}, "r2SCAN": {"vacuum_step_hafnia_less_silica_eV": 0.074, "slab_gap_eV": 4.253, "highest_filled_state_shares": {"O": 0.95, "Si": 0.0, "Hf": 0.05, "P": 0.0, "Li": 0.0}, "lowest_empty_state_shares": {"O": 0.69, "Si": 0.3, "Hf": 0.0, "P": 0.0, "Li": 0.0}, "threshold_shift_V": -1.701, "largest_force_left_eV_per_angstrom": 0.07, "dopants": {"Li": {"effective_coordination_number": 2.79, "oxygen_bond_angstrom": 1.936, "share_of_its_oxygens_on_Si": 0.0, "share_of_its_oxygens_on_Hf": 0.5}, "P": {"effective_coordination_number": 3.89, "oxygen_bond_angstrom": 1.54, "share_of_its_oxygens_on_Si": 0.25, "share_of_its_oxygens_on_Hf": 0.44}}, "Si_O_Si_bridges": 46, "oxygens_on_one_Si": 4, "O_O_bonds": 0}, "structure_from_the_learned_potentials": {"cell_angstrom": [10.5, 10.5, 29.0], "elements": "O O O Si O Si Si Si O O O O O O Si O Si Si O O O O O O Si O Si O O Si Si Si O Si O O O Si Si O O O O O O O O Si O O O Si O Si O O O O O O Si O Si O Si O Si O Si O Si O O O O O O O Hf O O O O O O Hf Hf Hf O Hf O Hf O O Hf O O O O O O O O O O Hf O O Hf O O O O Hf O Hf Hf O O O O Hf O Hf O O Hf O O O Hf Hf O O Hf Hf Hf Hf O Hf Hf O O Hf P P P O Li O Li O O Li O O O O O O P Li O O", "tags": "10100011111111100111100011000101010111110011101110101110000000100111000011211211212212221111122212121121122211221111222221211221111121222221222111111111111111111111", "positions_angstrom": [[5.207, 7.997, 11.424], [4.009, 0.845, 5.785], [1.094, 1.633, 12.186], [4.506, 9.771, 5.9], [3.148, 3.468, 6.253], [2.521, 4.906, 6.849], [3.335, 4.958, 9.802], [9.023, 2.991, 9.285], [5.278, 0.061, 12.357], [9.964, 6.095, 11.179], [7.423, 9.444, 11.849], [9.333, 0.675, 10.902], [1.993, 5.558, 10.461], [0.521, 8.424, 14.291], [5.209, 1.677, 12.152], [4.399, 2.02, 8.145], [7.486, 9.611, 6.092], [3.934, 2.002, 9.71], [3.668, 1.873, 12.682], [2.962, 0.84, 10.391], [9.879, 9.292, 12.45], [7.993, 0.663, 5.95], [10.472, 0.589, 6.335], [8.596, 8.468, 5.677], [5.887, 9.465, 11.367], [7.292, 6.591, 10.891], [9.773, 7.464, 6.233], [3.448, 8.718, 5.189], [9.188, 4.302, 8.363], [2.517, 0.896, 11.989], [3.411, 1.947, 6.848], [8.509, 6.195, 11.924], [0.634, 7.739, 5.344], [10.183, 1.924, 11.514], [2.069, 1.305, 7.506], [2.257, 9.901, 12.592], [1.636, 7.242, 12.363], [8.864, 9.703, 11.246], [0.991, 6.679, 11.002], [7.819, 3.177, 10.39], [2.666, 6.396, 6.141], [0.243, 10.16, 8.73], [9.029, 8.722, 9.99], [3.193, 3.386, 10.078], [9.145, 2.554, 12.589], [9.349, 5.873, 6.16], [5.842, 9.887, 9.8], [1.912, 8.497, 13.335], [1.01, 7.925, 9.976], [8.902, 1.745, 8.229], [5.297, 1.987, 10.568], [9.834, 4.478, 6.874], [4.718, 5.575, 10.434], [7.788, 3.269, 12.04], [10.369, 2.855, 10.199], [1.863, 9.152, 7.029], [10.144, 7.732, 7.81], [6.03, 9.548, 5.319], [9.42, 3.087, 6.069], [0.948, 4.583, 7.023], [9.185, 1.55, 6.628], [3.348, 5.159, 8.206], [5.74, 6.833, 10.392], [7.209, 9.273, 7.654], [2.166, 7.961, 5.915], [6.457, 2.57, 12.715], [10.373, 8.636, 9.095], [7.953, 4.805, 12.529], [1.078, 0.036, 7.39], [4.611, 9.432, 7.498], [5.838, 8.989, 8.452], [5.655, 7.423, 8.841], [8.348, 4.247, 19.863], [8.568, 2.401, 18.126], [1.694, 4.263, 23.759], [3.125, 4.204, 19.948], [8.369, 0.701, 19.992], [4.133, 0.754, 23.808], [9.789, 0.746, 18.58], [5.941, 9.476, 18.038], [1.729, 2.516, 21.802], [0.596, 9.537, 18.203], [1.693, 0.763, 23.755], [6.946, 7.757, 23.759], [0.602, 0.761, 20.16], [5.57, 4.257, 22.285], [0.322, 4.259, 22.283], [8.239, 6.006, 23.383], [0.576, 4.204, 20.116], [7.19, 2.472, 19.692], [5.842, 7.769, 20.085], [1.985, 5.997, 19.695], [5.843, 5.985, 18.192], [4.136, 4.256, 23.809], [5.57, 0.755, 22.286], [9.383, 0.759, 23.811], [3.096, 2.868, 17.81], [1.731, 9.507, 21.801], [8.882, 7.182, 13.228], [9.386, 4.258, 23.809], [4.504, 5.993, 14.226], [0.605, 7.8, 20.13], [9.702, 2.51, 21.993], [5.675, 2.483, 18.406], [8.391, 7.718, 19.777], [8.237, 9.506, 23.384], [9.707, 9.511, 21.995], [4.454, 2.506, 21.996], [7.206, 9.47, 19.65], [0.536, 2.43, 18.198], [6.98, 6.008, 21.8], [9.705, 6.008, 21.99], [3.108, 7.749, 19.896], [4.596, 4.34, 18.482], [8.615, 9.568, 18.006], [9.809, 4.101, 18.447], [8.236, 2.508, 23.386], [4.455, 9.505, 21.993], [6.982, 9.502, 21.802], [6.945, 4.26, 23.756], [1.695, 7.756, 23.753], [4.663, 0.596, 18.318], [1.731, 6.004, 21.797], [9.908, 7.85, 18.431], [3.331, 5.972, 18.169], [4.456, 6.005, 21.993], [0.319, 0.761, 22.286], [2.365, 6.16, 15.407], [3.133, 0.862, 19.69], [5.854, 4.316, 20.17], [2.036, 9.514, 19.654], [1.954, 2.536, 19.659], [9.387, 7.756, 23.806], [5.851, 0.622, 20.109], [0.322, 7.757, 22.281], [5.574, 7.755, 22.286], [2.986, 6.005, 23.381], [2.985, 2.507, 23.384], [4.135, 7.755, 23.81], [7.167, 5.994, 19.696], [2.987, 9.504, 23.383], [6.979, 2.506, 21.803], [6.942, 0.756, 23.756], [4.505, 7.7, 18.33], [9.535, 8.521, 13.779], [3.654, 2.703, 16.312], [3.646, 6.911, 15.075], [4.689, 3.888, 16.343], [7.729, 9.174, 16.338], [8.452, 5.876, 17.985], [3.04, 4.566, 14.462], [2.646, 2.908, 15.242], [3.201, 8.212, 14.25], [5.83, 5.232, 15.354], [9.591, 7.214, 16.361], [0.531, 6.011, 18.28], [9.731, 4.689, 16.344], [8.639, 9.223, 14.711], [7.55, 5.859, 15.568], [3.403, 9.455, 18.109], [8.758, 5.898, 16.412], [0.904, 5.892, 16.37], [4.432, 7.507, 16.248], [4.319, 1.309, 16.38]]}, "structure_after_r2SCAN": {"cell_angstrom": [10.5, 10.5, 29.0], "elements": "O O O Si O Si Si Si O O O O O O Si O Si Si O O O O O O Si O Si O O Si Si Si O Si O O O Si Si O O O O O O O O Si O O O Si O Si O O O O O O Si O Si O Si O Si O Si O Si O O O O O O O Hf O O O O O O Hf Hf Hf O Hf O Hf O O Hf O O O O O O O O O O Hf O O Hf O O O O Hf O Hf Hf O O O O Hf O Hf O O Hf O O O Hf Hf O O Hf Hf Hf Hf O Hf Hf O O Hf P P P O Li O Li O O Li O O O O O O P Li O O", "tags": "10100011111111100111100011000101010111110011101110101110000000100111000011211211212212221111122212121121122211221111222221211221111121222221222111111111111111111111", "positions_angstrom": [[5.246, 7.961, 11.428], [4.009, 0.845, 5.785], [1.144, 1.519, 12.154], [4.506, 9.771, 5.9], [3.148, 3.468, 6.253], [2.521, 4.906, 6.849], [3.367, 4.932, 9.802], [9.055, 2.983, 9.288], [5.364, 0.051, 12.35], [10.006, 6.094, 11.115], [7.466, 9.368, 11.856], [9.348, 0.637, 10.922], [2.028, 5.536, 10.447], [0.588, 8.327, 14.304], [5.275, 1.664, 12.154], [4.399, 2.02, 8.145], [7.486, 9.611, 6.092], [3.97, 1.978, 9.727], [3.73, 1.834, 12.684], [3.036, 0.787, 10.413], [9.922, 9.272, 12.502], [7.993, 0.663, 5.95], [10.472, 0.589, 6.335], [8.596, 8.468, 5.677], [5.934, 9.424, 11.374], [7.331, 6.558, 10.858], [9.773, 7.464, 6.233], [3.448, 8.718, 5.189], [9.188, 4.302, 8.363], [2.593, 0.82, 12.022], [3.411, 1.947, 6.848], [8.563, 6.171, 11.885], [0.634, 7.739, 5.344], [10.238, 1.873, 11.503], [2.069, 1.305, 7.506], [2.39, 9.831, 12.677], [1.671, 7.242, 12.314], [8.913, 9.661, 11.288], [1.036, 6.672, 10.966], [7.869, 3.16, 10.399], [2.666, 6.396, 6.141], [0.243, 10.16, 8.73], [9.089, 8.686, 10.027], [3.22, 3.36, 10.08], [9.23, 2.543, 12.576], [9.349, 5.873, 6.16], [5.864, 9.868, 9.81], [1.994, 8.405, 13.376], [1.08, 7.908, 9.919], [8.902, 1.745, 8.229], [5.344, 1.984, 10.567], [9.834, 4.478, 6.874], [4.762, 5.539, 10.406], [7.861, 3.249, 12.052], [10.413, 2.798, 10.175], [1.863, 9.152, 7.029], [10.144, 7.732, 7.81], [6.03, 9.548, 5.319], [9.42, 3.087, 6.069], [0.948, 4.583, 7.023], [9.185, 1.55, 6.628], [3.348, 5.159, 8.206], [5.773, 6.806, 10.384], [7.209, 9.273, 7.654], [2.166, 7.961, 5.915], [6.527, 2.548, 12.71], [10.404, 8.626, 9.1], [8.028, 4.786, 12.504], [1.078, 0.036, 7.39], [4.611, 9.432, 7.498], [5.838, 8.989, 8.452], [5.655, 7.423, 8.841], [8.3, 3.732, 19.839], [8.491, 1.871, 18.129], [1.65, 3.717, 23.762], [3.072, 3.673, 19.973], [8.314, 0.175, 20.007], [4.089, 0.208, 23.812], [9.727, 0.217, 18.6], [5.882, 8.955, 18.037], [1.685, 1.97, 21.806], [0.536, 8.998, 18.215], [1.649, 0.217, 23.759], [6.902, 7.211, 23.763], [0.554, 0.224, 20.163], [5.526, 3.711, 22.289], [0.278, 3.713, 22.287], [8.195, 5.46, 23.387], [0.511, 3.685, 20.094], [7.125, 1.945, 19.686], [5.787, 7.239, 20.087], [1.912, 5.466, 19.695], [5.775, 5.451, 18.193], [4.092, 3.71, 23.813], [5.526, 0.209, 22.29], [9.339, 0.212, 23.815], [2.992, 2.414, 17.806], [1.687, 8.961, 21.805], [8.955, 7.122, 13.201], [9.342, 3.712, 23.813], [4.401, 5.638, 14.231], [0.544, 7.255, 20.126], [9.658, 1.964, 21.997], [5.6, 1.948, 18.403], [8.332, 7.175, 19.786], [8.193, 8.959, 23.388], [9.663, 8.965, 21.999], [4.41, 1.959, 22.0], [7.145, 8.94, 19.658], [0.462, 1.9, 18.201], [6.936, 5.462, 21.804], [9.661, 5.462, 21.994], [3.045, 7.217, 19.918], [4.528, 3.813, 18.507], [8.552, 9.035, 18.033], [9.742, 3.574, 18.417], [8.192, 1.962, 23.39], [4.411, 8.958, 21.997], [6.938, 8.956, 21.806], [6.901, 3.714, 23.76], [1.651, 7.21, 23.756], [4.599, 0.063, 18.31], [1.687, 5.458, 21.801], [9.839, 7.321, 18.444], [3.262, 5.45, 18.176], [4.412, 5.459, 21.997], [0.275, 0.215, 22.29], [2.248, 5.907, 15.364], [3.071, 0.354, 19.66], [5.808, 3.769, 20.165], [1.971, 8.988, 19.66], [1.886, 2.017, 19.666], [9.343, 7.21, 23.809], [5.79, 0.086, 20.098], [0.278, 7.211, 22.285], [5.53, 7.209, 22.29], [2.942, 5.459, 23.385], [2.941, 1.961, 23.388], [4.091, 7.209, 23.813], [7.112, 5.462, 19.693], [2.943, 8.958, 23.387], [6.935, 1.96, 21.807], [6.898, 0.21, 23.76], [4.436, 7.176, 18.374], [9.605, 8.437, 13.801], [3.554, 2.23, 16.324], [3.573, 6.589, 15.074], [4.61, 3.396, 16.342], [7.705, 8.741, 16.351], [8.373, 5.37, 17.947], [2.988, 4.202, 14.616], [2.552, 2.476, 15.254], [3.242, 7.959, 14.285], [5.697, 4.881, 15.476], [9.506, 6.747, 16.329], [0.467, 5.49, 18.258], [9.66, 4.214, 16.299], [8.703, 9.072, 14.767], [7.486, 5.39, 15.522], [3.338, 8.922, 18.131], [8.686, 5.419, 16.382], [0.804, 5.468, 16.347], [4.378, 7.074, 16.277], [4.18, 0.82, 16.381]]}, "run_times": ["melt and quench of 2 cells with the learned potential PET-MAD, 64 runs (164 atoms): 2,331 to 5,961 s each on 4 vCPUs (AMD EPYC, Intel Xeon).", "r²SCAN relaxation, 128 runs (164 atoms): 110 to 1,378 s each on 16 vCPUs (AMD EPYC, Intel Xeon).", "HSE06 single point, 4 runs (164 atoms): 411 to 694 s each on 16 vCPUs (AMD EPYC, Intel Xeon)."]}